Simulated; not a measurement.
{"material": "amorphous Zn₇₆In₂₄ oxide", "family": "amorphous oxide semiconductors", "design": {"base": "Zn", "second": "In", "second_percent": 24, "third": null, "third_percent": 0, "fourth": null, "fourth_percent": 0}, "nominal_atomic_percent": {"In": 11.32, "O": 52.83, "Zn": 35.85}, "method": "One cell of this glass, which learned potentials quenched from the melt and DFT then relaxed. One cell's values scatter about the glass's. Springs kept the hot anions from pairing. So fast a quench leaves more disorder than a real glass has, and the composition may really crystallise or unmix. VASP then calculated the cells in r²SCAN+rVV10 at one k-point, without spin. A cell counts as relaxed if no force is over 0.15 eV/Å. A learned potential proposes how the ions follow a strain or a field, and directions in which it slides are pinned. That can leave one cell's modulus a fifth too high. The moduli are Voigt's averages, an upper bound. Neighbours are counted within 1.32 times the cation's usual distance to its three nearest anions, and their means are over the cations. The mean bond length averages each kind of bond's median. The formation energy is from the elements' crystals and molecules, whose runs had their own cutoff and k-meshes, with no correction. The electrons' responses are plain r²SCAN's. ε∞ is from our DFT code, by perturbation theory on a 3×3×3 mesh, with the cells as VASP had relaxed them. The ions' part of κ is VASP's, with Born charges from a finite field at one k-point. The spectrum is VASP's, of independent electrons on a 3×3×3 mesh, with the empty bands raised by HSE06's shift. Tauc's line is fitted where α is 30,000 to 200,000 per cm, and no gap is given where it ends well below the cells' lowest transitions. The index is at 633 nm, from our DFT code's ε∞, with that spectrum's dispersion.", "check_against_measurements": {"summary": "Against measurements on dense films and bulk glasses of oxides and oxynitrides, this method's mean error, and its root-mean-square error in a change, were: density 1% low and 5% (45 cases); Young's modulus 18% low and 21% (29 cases); index 1% high and 3% (34 cases); dielectric constant κ 3% low and 37% (76 cases); Tauc gap 13% low and 23% (31 cases, and 1 with no value). Over amorphous materials of all sorts, they were 1% high and 2% for 50 bond lengths, and 1% high and 13% for 53 coordination numbers. No formation energy or thermal conductivity was compared. Those cases had ε∞ from VASP's finite field at one k-point, so the index and κ with our DFT code's ε∞ haven't been compared with measurements.", "properties": {"density": {"bar": "met", "least_change_taken_as_resolved": "12%"}, "Young's modulus": {"bar": "missed, with an error in a change of 21% (23% among films), against a bar of 11% and 64% for predicting no change", "least_change_taken_as_resolved": "26%"}, "refractive index": {"bar": "missed, with an error in a change of 4.1% among films, against a bar of 3.5% and 19% for predicting no change", "least_change_taken_as_resolved": "7%"}, "dielectric constant κ": {"bar": "missed, with an error in a change of 37% (45% among films), against a bar of 15% and 90% for predicting no change", "least_change_taken_as_resolved": "57%"}, "mean bond length": {"bar": "missed, with an error in a change of 2.7% among films, against a bar of 2% and 22% for predicting no change", "least_change_taken_as_resolved": "4%"}, "mean coordination number": {"bar": "missed, with an error in a change of 13% (15% among films), against a bar of 10% and 69% for predicting no change", "least_change_taken_as_resolved": "17%"}}}, "atoms_in_the_cell": {"In": 12, "O": 55, "Zn": 37}, "density_g_per_cm3": 6.069, "youngs_modulus_gpa": 93.908, "mean_coordination": 4.429, "mean_bond_length_angstrom": 2.025, "formation_energy_ev_per_atom": -1.612, "static_dielectric_constant": 13.948, "refractive_index": 2.267, "bulk_modulus_gpa": 109.401, "shear_modulus_gpa": 34.603, "electronic_dielectric_constant": 4.59, "hse06_gap_between_levels_at_gamma_ev": 2.074, "failures": [], "structure_from_the_learned_potential": {"cubic_cell_side_angstrom": 10.886, "positions_angstrom": {"In": [[9.215, 1.339, 8.089], [3.51, 5.956, 9.467], [5.919, 2.31, 6.98], [6.015, 10.786, 4.268], [3.169, 2.42, 3.952], [7.334, 5.228, 2.086], [6.722, 4.168, 9.884], [10.306, 6.473, 1.289], [1.009, 0.64, 5.67], [8.088, 9.043, 10.349], [3.689, 2.761, 9.725], [10.062, 6.803, 4.535]], "O": [[0.867, 10.01, 10.438], [4.898, 4.469, 8.659], [5.002, 7.407, 9.533], [7.353, 8.934, 4.467], [6.68, 0.466, 1.19], [2.915, 6.334, 7.472], [6.808, 8.453, 1.028], [2.125, 3.795, 8.541], [7.17, 3.395, 5.731], [7.87, 0.778, 3.867], [9.661, 7.527, 10.521], [3.241, 9.513, 7.881], [10.347, 8.826, 4.985], [3.12, 7.728, 4.725], [10.779, 5.37, 8.628], [8.732, 10.637, 6.78], [0.749, 5.627, 5.404], [1.836, 9.653, 2.299], [6.17, 10.176, 9.262], [4.412, 3.715, 5.714], [8.578, 6.18, 5.814], [7.666, 5.413, 8.438], [5.466, 7.058, 6.549], [9.335, 9.524, 1.947], [3.789, 9.614, 0.356], [2.553, 1.155, 10.221], [6.802, 3.446, 2.944], [9.833, 1.563, 1.329], [0.435, 0.184, 7.562], [10.356, 2.256, 9.617], [0.031, 7.891, 7.902], [1.89, 1.912, 2.298], [2.957, 0.161, 5.124], [8.319, 4.512, 0.366], [5.75, 5.334, 0.697], [8.764, 6.603, 2.716], [7.929, 8.24, 8.366], [9.927, 3.402, 3.746], [10.684, 0.376, 4.082], [9.854, 3.099, 6.868], [3.896, 7.046, 1.833], [1.844, 7.021, 10.488], [5.873, 0.198, 6.34], [4.029, 1.799, 7.739], [4.898, 1.528, 3.383], [5.557, 2.547, 10.769], [2.913, 4.491, 3.13], [7.286, 2.278, 8.592], [8.73, 0.055, 9.849], [0.621, 7.046, 2.891], [1.67, 2.65, 5.458], [0.211, 4.561, 0.865], [6.075, 6.085, 3.778], [4.854, 9.434, 3.22], [2.98, 4.424, 0.113]], "Zn": [[1.754, 3.71, 1.628], [10.874, 1.922, 2.913], [7.909, 8.433, 2.667], [4.07, 5.1, 1.672], [8.4, 4.511, 6.827], [3.57, 7.984, 6.633], [5.394, 7.269, 0.55], [8.225, 2.663, 4.169], [0.511, 8.282, 9.73], [6.998, 7.157, 5.284], [0.974, 6.306, 7.236], [9.275, 6.667, 8.652], [5.854, 2.159, 1.802], [4.432, 9.365, 9.443], [8.931, 10.283, 4.798], [2.854, 3.187, 6.902], [4.738, 7.47, 3.569], [5.373, 9.944, 1.369], [2.296, 0.138, 0.932], [2.518, 8.213, 1.094], [0.231, 3.463, 8.324], [4.563, 5.337, 6.824], [3.963, 0.052, 6.82], [6.734, 0.958, 10.097], [6.452, 6.974, 8.247], [1.086, 5.146, 10.121], [8.448, 0.378, 1.981], [2.087, 6.171, 3.961], [0.064, 9.451, 3.05], [7.088, 9.935, 7.57], [10.458, 0.493, 10.71], [5.845, 4.263, 4.483], [0.023, 3.801, 5.313], [9.677, 3.219, 0.317], [10.21, 9.338, 6.987], [1.852, 10.804, 8.906], [2.966, 9.559, 3.853]]}}, "structure_relaxed_by_dft": {"cubic_cell_side_angstrom": 10.857, "positions_angstrom": {"In": [[9.191, 1.323, 8.065], [3.496, 5.932, 9.44], [5.904, 2.308, 6.968], [6.004, 10.762, 4.259], [3.163, 2.41, 3.958], [7.315, 5.23, 2.078], [6.704, 4.161, 9.855], [10.282, 6.45, 1.277], [0.995, 0.636, 5.66], [8.073, 9.016, 10.33], [3.679, 2.751, 9.7], [10.051, 6.785, 4.515]], "O": [[0.868, 9.967, 10.422], [4.894, 4.45, 8.621], [4.976, 7.388, 9.507], [7.34, 8.924, 4.467], [6.667, 0.457, 1.184], [2.911, 6.31, 7.45], [6.792, 8.419, 1.027], [2.117, 3.801, 8.53], [7.148, 3.39, 5.718], [7.849, 0.786, 3.855], [9.625, 7.496, 10.486], [3.204, 9.487, 7.864], [10.338, 8.8, 4.976], [3.113, 7.711, 4.715], [10.727, 5.329, 8.59], [8.704, 10.606, 6.754], [0.76, 5.611, 5.377], [1.828, 9.632, 2.302], [6.14, 10.156, 9.241], [4.386, 3.706, 5.683], [8.579, 6.163, 5.806], [7.639, 5.398, 8.412], [5.452, 7.057, 6.527], [9.315, 9.484, 1.919], [3.767, 9.584, 0.362], [2.524, 1.168, 10.203], [6.783, 3.445, 2.926], [9.8, 1.557, 1.323], [0.424, 0.186, 7.552], [10.331, 2.246, 9.586], [0.032, 7.855, 7.875], [1.897, 1.89, 2.297], [2.945, 0.174, 5.112], [8.299, 4.517, 0.359], [5.735, 5.329, 0.686], [8.751, 6.588, 2.716], [7.911, 8.224, 8.341], [9.897, 3.429, 3.703], [10.645, 0.384, 4.068], [9.824, 3.059, 6.825], [3.865, 7.019, 1.847], [1.832, 6.977, 10.462], [5.854, 0.196, 6.329], [4.016, 1.8, 7.724], [4.886, 1.522, 3.378], [5.539, 2.54, 10.741], [2.914, 4.463, 3.129], [7.275, 2.284, 8.57], [8.711, 0.05, 9.816], [0.637, 7.03, 2.864], [1.654, 2.642, 5.446], [0.207, 4.539, 0.873], [6.076, 6.076, 3.771], [4.849, 9.409, 3.213], [2.979, 4.405, 0.113]], "Zn": [[1.755, 3.694, 1.62], [10.846, 1.928, 2.899], [7.881, 8.411, 2.668], [4.065, 5.076, 1.67], [8.39, 4.493, 6.814], [3.543, 7.97, 6.615], [5.353, 7.264, 0.558], [8.205, 2.67, 4.156], [0.513, 8.249, 9.698], [6.999, 7.151, 5.288], [0.973, 6.268, 7.215], [9.247, 6.641, 8.617], [5.836, 2.153, 1.795], [4.408, 9.342, 9.418], [8.92, 10.268, 4.786], [2.837, 3.194, 6.884], [4.739, 7.455, 3.566], [5.354, 9.92, 1.359], [2.295, 0.153, 0.952], [2.485, 8.182, 1.104], [0.237, 3.429, 8.273], [4.558, 5.333, 6.786], [3.945, 0.054, 6.815], [6.721, 0.963, 10.07], [6.431, 6.961, 8.235], [1.069, 5.096, 10.085], [8.428, 0.371, 1.982], [2.102, 6.151, 3.938], [0.062, 9.423, 3.038], [7.058, 9.902, 7.547], [10.441, 0.488, 10.686], [5.83, 4.254, 4.466], [0.022, 3.796, 5.283], [9.642, 3.206, 0.31], [10.173, 9.3, 6.972], [1.84, 10.779, 8.892], [2.961, 9.537, 3.847]]}}, "run_times": ["r²SCAN response to a field in our DFT code, 4 runs (95 to 104 atoms): 30 to 38 s each on one H100."]}